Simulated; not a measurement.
{"what": "Modifying a surface, as before an etch: added HF, on AlN(0001), with three F for every four top Al atoms", "coverage": "1 HF molecule in the cell, which is 1.0 per nm², or 1/12 for each (1×1) cell of the unreconstructed face", "series": "The coverage changes, through 1, 2, 4, 6 and 8 in the cell.", "method": "Plane-wave PAW DFT in our DFT code, with a smooth cutoff centred on 570 eV, a Γ-centred 2×2 mesh, a dipole correction, and Gaussian smearing of 0.02 eV, extrapolated to zero. Slabs and gases were relaxed in r²SCAN+rVV10. RPBE, rev-vdW-DF2 and HSE06 are single points on the r²SCAN+rVV10 structures and lattice, and of those only rev-vdW-DF2 has dispersion. The cell keeps the untreated lattice, so a modified layer can be strained. Energies have no zero-point, thermal or spin–orbit terms, and none is a barrier. Each slab's energy had a search for lower electronic states, spin-polarised ones included (a lighter one in HSE06). Each gas is the lowest of a few shapes, in each functional's own lowest spin, which needn't be the measured ground state.", "starting_surface": "Al₄₈F₉H₉N₄₈, over 100.1 Å². The slab was cut from the bulk crystal, with 4 bilayers, and H on three in four of the back's N atoms, which fills its bands. The lowest 2 bilayers and those H are held. The top's arrangement is the lowest in DFT of several that annealing with the learned potential PET-MAD-S proposed. The slab is undoped, so the field of the crystal's spontaneous polarisation isn't screened by carriers. Its lowest empty level lies at its back, which narrows its gap and can take an adsorbate's electron. In the pattern that was calculated for this cell, two F in three lean into uneven bridges.", "search": "Basin hopping with short anneals, on the learned potentials PET-MAD-XS and PET-MAD-S (1.6), which have no spin, tried 3,610 structures, with the added atoms on the surface, in its bonds and beneath it. The lowest structures on like materials were also tried here, first on a learned potential. The surface's own atoms could move, but none was added or lost. A structure didn't count if a molecule had come off (but for a hydride that hydrogen bonds hold), if two like added atoms had bonded, if one lay among the held atoms, or if it stood over 6 Å above the starting top. DFT calculated 16 of them and relaxed 15, with PET-MAD-S choosing the optimiser's steps. The lowest in this cell needn't be the real surface's form, nor one that it can reach.", "known_errors": "This surface's values haven't been checked against measurements. On elemental metals, r²SCAN+rVV10 overbound 14 measured adatoms by a mean 12% of their bonds (0.41 eV), and RPBE erred by 5%. Against nine measured enthalpies of reactions among main-group gases, the bare electronic energies were off by a mean 2% (0.16 eV) in r²SCAN+rVV10, 8% in RPBE, 5% in rev-vdW-DF2 and 2% in HSE06. Against four of tungsten's fluorides, which also lack spin–orbit coupling, r²SCAN+rVV10 overbound by a mean 7% (0.9 eV). Removal energies haven't been checked against measurements, and aren't etch rates. They can jump by several eV between coverages, with how well the hole heals. Of about 1,600 whose remaining atoms another calculation also reached, a fifth were over 10% lower with the rest in its lowest known form. RPBE's removal energies can be far below the others'. In one test each on Si, TiN and HfO₂, relaxing the slabs in RPBE at its own volume raised them by 1, 5 and 19% (up to 0.65 eV), which closed under a fifth of that difference. A second search, twice as hard and from another seed, ended over 0.05 eV a cell above or below the first in 3 of 78 plain overlayers, and in 33 of 76 rebuilt layers. Those 33 differed by a median 3% of the mean reaction energy (0.04 eV), and four by over 10%. On the same structures and one k-point, VASP differed from our DFT code by a mean 0.7% in both 173 reaction energies (0.01 eV) and 100 removal energies (0.03 eV). Lower structures can still have been missed. A rebuilt layer's shift of levels depends on the structure that its search ended in, which all the methods share. In 76 such layers a second search moved it by a mean 22% (0.24 eV) in r²SCAN+rVV10, and by up to 2 eV, with a change of sign. It moved 78 plain overlayers' shifts by a mean 4%, and seven of those by 0.05 to 0.5 eV.", "lowest_structure_in_r²SCAN+rVV10": "Back bonds broken in the cell: 3 (3 of them to the starting surface's bridging OH, NHₓ or F). Added atoms that lie beneath a neighbour, other than H on N, O or a halogen: 0. Still whole: 1 of the 1 HF. New bonds among the surface's own atoms: 1 Al–F.", "reaction_energies_eV (negative is downhill)": [{"reaction": "HF(g) → HF(surface, split or whole)", "mean_from_the_starting_surface": {"r²SCAN+rVV10": -1.78, "RPBE": -1.1, "rev-vdW-DF2": -1.5, "HSE06": -1.52}, "methods_on_its_sign": "they agree"}], "taking_off_an_atom": {"about": "The energy to take one atom of the surface into the gas, alone or with ligands from within 5 Å. PET-MAD-S ranked up to 12 unlike atoms that have enough within that reach, mostly with only their own and the nearest others, and DFT relaxed what the easiest of those left behind. That had no further search, so each value is an upper bound on its reaction's energy in this cell. A lone atom was taken from a modified site. Bonds and moves are net changes, since a like atom can drop into the hole. Only these products were tried.", "from_this_surface": [{"leaves_as": "AlF₃(g)", "its_unpaired_electrons_in_r²SCAN+rVV10": 0, "energy_eV": {"r²SCAN+rVV10": 6.2, "RPBE": 4.66, "rev-vdW-DF2": 5.73, "HSE06": 5.36}, "methods_on_the_sign": "they agree", "bonds_cut": {"Al–N": 3, "Al–F": 4}, "net_bonds_gained_by_the_rest": {"Al–F": -1}, "its_ligands": "It had 1 of its 3 ligands, and took 2 from other atoms.", "atoms_tried": 12, "largest_move_of_the_rest_Å": 1.44}]}, "the_modified_layer": {"about": "All in r²SCAN+rVV10, as means over each group. For the surface's own atoms, two numbers are the values before and after the modification. Bonds are judged by distance. A back bond joins two of the starting surface's atoms, other than H and terminal groups, and counts as broken once it's 25% longer or another atom has gone into it. ICOHP (more negative for a stronger covalent bond, and not a bond energy) and the bond order ICOBI come from our DFT code's own, still provisional projection, and compare only between bonds of the same elements. Bader's charges are left out where their basins are in doubt. Löwdin's depend on the projection, and show only trends. The starting surface already has atoms like the added ones, so which count as added, here and in the structure, goes only by matching their places, and differs from the net change. That also counts any contact that has only slipped across our limit for a bond, with hardly a move.", "added_atoms": [{"atoms": "1 F, bonded to 1 Al and 1 H", "height_over_those_Å": 0.8, "Bader_charge_e": -0.82, "Löwdin_charge_e": -0.38, "F–Al": {"length_Å": 1.8, "ICOHP_eV": -5.5, "ICOBI": 0.41}, "F–H": {"length_Å": 1.096, "ICOHP_eV": -6.26, "ICOBI": 0.44}}, {"atoms": "1 H, bonded to 1 F", "height_over_those_Å": 0.13, "Bader_charge_e": 0.75, "Löwdin_charge_e": 0.48, "H–F": {"length_Å": 1.096, "ICOHP_eV": -6.26, "ICOBI": 0.44}}], "net_change_in_the_count_of_F_atoms, by_their_bonds_to_atoms_other_than_H": {"F with 1": 4, "F with 2": -3}, "lowest_and_highest_added_atom_over_the_starting_top_Å": [-0.0, 0.13], "mean_distance_to_the_nearest_like_added_atom_Å": {"F": 10.75, "H": 10.75}, "the_surface's_atoms": [{"atoms": "1 Al, bonded to 1 F of the added atoms", "rise_Å": -0.06, "Bader_charge_e": [2.52, 2.53], "change_of_Löwdin_charge_e": -0.04, "back_bonds_an_atom": {"before": 5.0, "kept": 4.0, "broken": 1.0}, "kept_back_bonds": {"to": "F, N", "length_Å": [1.97, 2.051], "ICOHP_eV": [-4.78, -4.51], "ICOBI": [0.517, 0.484]}}], "broken_back_bonds_in_the_cell": 3}, "levels_eV": {"about": "The edges are the highest filled and lowest empty levels on the mesh, from the vacuum over the top face. The whole slab's are often states of its untreated back, so the upper half's take only levels with a third or more of their weight above about the starting slab's middle, and can jump by 1 eV or more as a level crosses that share. They are a thin slab's, which may be surface states, and aren't the bulk's ionisation energy or electron affinity.", "edges": {"r²SCAN+rVV10": {"before": {"whole_slab": [-8.36, -4.85], "upper_half": [-8.36, -3.7]}, "after": {"whole_slab": [-8.94, -5.44], "upper_half": [-8.94, -3.97]}}, "HSE06": {"before": {"whole_slab": [-9.02, -5.02], "upper_half": [-9.02, -3.43]}, "after": {"whole_slab": [-9.62, -5.63], "upper_half": [-9.62, -3.89]}}}, "rise_of_the_vacuum_level_over_the_held_atoms'_potential": {"r²SCAN+rVV10": 0.59, "RPBE": 0.56, "rev-vdW-DF2": 0.55, "HSE06": 0.6}}, "other_structures": {"others_that_r²SCAN+rVV10_relaxed_to_within_0.01_to_0.2_eV_a_cell": 8, "some_with_other_sites_or_bonds (which needn't be the next lowest)": [{"r²SCAN+rVV10_energy_above_this_one_eV_a_cell": 0.01, "added_atoms": "1 F bonded to 1 Al; 1 H bonded to 1 F. Broken bonds of the surface's own: 4. New ones: 1."}]}, "structure": {"about": "Relaxed in r²SCAN+rVV10, in Cartesian Å, and without its 81 deepest atoms.", "cell": [[10.752, 0.0, 0.0], [-5.376, 9.311, 0.0], [0.0, 0.0, 30.0]], "added": ["H 3.15 6.94 12.93", "F 2.20 6.40 12.80"], "others": ["F 1.75 9.26 12.77", "F 9.79 1.57 12.77", "F 1.70 3.24 12.76", "F 4.18 7.58 12.74", "F 4.33 1.39 12.72", "F 4.72 4.79 12.65", "F -0.46 6.11 12.31", "F -2.55 7.97 12.29", "F 7.76 4.76 12.25", "Al -0.99 7.67 11.13", "Al -0.87 1.54 11.12", "Al 7.16 0.03 11.12", "Al 1.80 3.08 11.11", "Al 4.50 1.57 11.07", "Al 1.75 6.22 11.07", "Al -0.89 4.81 11.06", "Al -3.43 9.16 11.02", "Al 4.43 7.74 11.01", "Al 4.45 4.66 11.01", "Al 7.19 6.09 11.00", "Al 7.23 3.27 10.98", "N 0.96 1.44 10.55", "N 6.33 1.65 10.53", "N 6.25 7.69 10.52", "N 0.84 7.77 10.52", "N -1.71 3.15 10.50", "N 0.90 4.65 10.47", "N 8.96 0.01 10.47", "N 3.57 3.10 10.46", "N 3.53 6.21 10.42", "N -1.69 9.31 10.39", "N 6.20 4.66 10.33", "N -1.86 6.22 10.30"]}, "beyond_DFT": {"method": "The RPA is exact exchange and the random-phase approximation's correlation on PBEsol's orbitals, in our DFT code, as single points without spin on the r²SCAN+rVV10 structures, and rSE adds renormalised single excitations. The slabs have one shifted k-point, or 2×2 where that needed a large correction, and 10 Å or more of vacuum, and the response a cutoff of 200 eV, with our DFT code's own corrections for the mesh and that cutoff. A 2×2 mesh moved three such energies by at most 2%, and six with large corrections by 1 to 22% (about 0.02 eV at most). 400 eV moved three on Si(100) by about 1%. These values haven't been checked against measurements.", "k_mesh": "1×1", "reaction": "HF(g) → HF(surface, split or whole)", "mean_from_the_starting_surface_eV": {"RPA": -1.57, "RPA+rSE": -1.61}}, "run_times": ["r²SCAN+rVV10 relaxation of the starting surface in our DFT code, with other functionals' single points (114 atoms): 636 s on 16 vCPUs (Intel Xeon).", "r²SCAN+rVV10 relaxations of a gas in our DFT code, with other functionals' single points, 2 runs (2 to 4 atoms): 85 to 1,851 s each on 8 vCPUs (AMD EPYC).", "r²SCAN+rVV10 relaxations with the treatment undone, in our DFT code (114 atoms): 113 s on 16 vCPUs (Intel Xeon 6975P-C).", "HSE06 single points in our DFT code, from r²SCAN+rVV10's states, 2 runs (114 to 116 atoms): 40 to 47 s each on one H100.", "basin hopping on the learned potentials PET-MAD-XS and PET-MAD-S (1.6), 2 runs (116 atoms): 1,037 to 1,314 s each on 16 vCPUs (AMD EPYC, Intel Xeon).", "r²SCAN+rVV10 relaxations of a coverage's candidates in our DFT code, with other functionals' single points (116 atoms): 1,643 s on 16 vCPUs (AMD EPYC).", "relaxations with a learned potential, and not DFT (116 atoms): 3 s on one shared H100.", "r²SCAN+rVV10 relaxations of the surfaces that products leave behind, in our DFT code, with other functionals' single points (112 atoms): 423 s on 16 vCPUs (AMD EPYC).", "the RPA on PBEsol's orbitals, in our DFT code, 2 runs (114 to 116 atoms): 37 to 40 s each on one H100.", "the RPA on PBEsol's orbitals, in our DFT code (2 atoms): 10 s on one H200."]}